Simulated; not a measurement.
{"formula": "K2CrF6", "space_group": "P6_3mc", "property": "electric field gradients and quadrupole couplings", "method": {"name": "r²SCAN+U (U = 1 eV on Cr)", "program": "dft", "known_error": "In our tests on 74 crystals, none a known magnet or with a U, 83 quadrupole couplings lay typically 10% from the measured ones, but small ones can be far off, and in four salts with nearly degenerate d orbitals Fe's Mössbauer splittings were mostly 1.6 to 3 times too large."}, "notes": ["The gradients are for atoms at rest. Vzz is the tensor's principal value of largest size. A coupling is the size of eQVzz/h, for the isotope's tabulated quadrupole moment Q (Stone, IAEA, INDC(NDS)-0833, 2021). A site's number counts its element's sites in the structure's order.", "The gradients are those of the magnetic state, whose order, uneven filling of the orbitals or slight distortion can give a site a gradient or an asymmetry that the structure's symmetry forbids. Where it makes a site's atoms differ, the largest is given. An NQR line leaves out the hyperfine field of that order, which would split it.", "The remaining notes are on the crystal's structure and ground state.", "In our tests on five chlorides and bromides, the gap in r²SCAN with a U was up to 1.5 eV too narrow. We have tested no fluoride, whose gap may be several eV too narrow.", "r²SCAN+U can choose the wrong magnetic order, or give one to a crystal that really has none."], "caution": "The crystal's structure or ground state is in some doubt; see the notes after the results.", "structure": {"cell": {"a": 5.7, "c": 9.238}, "sites": [["K", "2a", 0, 0, 0], ["K", "2b", "1/3", "2/3", 0.2272], ["Cr", "2b", "1/3", "2/3", 0.8424], ["F", "6c", 0.1785, 0.8215, 0.7343], ["F", "6c", 0.4827, 0.5173, 0.9596]], "relaxed_in": "r²SCAN+U (U = 1 eV on Cr)", "starting_structure": "a calculated one from the Open Quantum Materials Database"}, "values": {"sites": {"K1": {"Vzz_1e21_V_per_m2": 0.42, "asymmetry": 0.0, "Vzz_axis": "along c", "isotope": "39K", "quadrupole_coupling_size_MHz": 0.607, "highest_NQR_line_MHz": 0.303}, "K2": {"Vzz_1e21_V_per_m2": -0.05, "asymmetry": 0.0, "Vzz_axis": "along c", "isotope": "39K", "quadrupole_coupling_size_MHz": 0.073, "highest_NQR_line_MHz": 0.037}, "Cr": {"Vzz_1e21_V_per_m2": 11.2, "asymmetry": 0.0, "isotope": "53Cr", "quadrupole_coupling_size_MHz": 40.7, "highest_NQR_line_MHz": 20.4}, "F1": {"Vzz_1e21_V_per_m2": 9.1, "asymmetry": 0.29}, "F2": {"Vzz_1e21_V_per_m2": 8.78, "asymmetry": 0.43}}}, "ground_state": {"method": "r²SCAN+U", "program": "dft", "energy_above_hull_meV_per_atom": 6, "magnetic_order": "ferromagnetic", "kind_of_order_is_decided_in_this_method": false}, "notes_on_the_results": {"notes": ["The remaining notes are on the crystal's structure and ground state.", "The crystal lies 6 meV per atom above another structure of this formula, one from OQMD in space group P-3m1.", "The magnetic order is undecided, since the lowest states are too close to rank with confidence.", "The electrons with a U may settle in several states, and this is the lowest that a search found in this cell."]}, "run_times": {"this_property": ["r²SCAN+U single point with electric field gradients (18 atoms, 196 k-points, spin-polarised): 2.8 min on 4 vCPUs (Intel Xeon)."]}}